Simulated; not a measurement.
{"property": "core-level binding energies and their shifts (XPS)", "surface": "bare Mo(110)", "species": "SiH3Cl (chlorosilane), after a reaction on the surface. It is split into SiH2 (bonded to the surface's Mo), H (bonded to the surface's Mo) and Cl (bonded to the surface's Mo). Within the adsorbate 1 Si–H and 1 Si–Cl bonds opened.", "structure_from": "r²SCAN+rVV10 in our DFT code relaxed it, after a search with a learned potential. That search was for the whole adsorbate and met this product on the way, so other products may lie lower, and the barrier to it wasn't calculated. In that functional it lies at -4.38 eV from the clean slab and the free adsorbate.", "series": ["Core levels of the products of the adsorption of the chlorosilanes on bare Mo(110), changing the number of Cl", "Core levels of the products of the adsorption of SiH3Cl on the close-packed faces of bare metals, changing the metal", "Core levels of the products of the adsorption of SiH3Cl on the metals, nitrides and oxides that meet in selective deposition, changing the surface"], "slab": "The slab was cut from the bulk crystal, with 4 atomic layers. The lowest 2 are held at the bulk's places. Here its cell has 64 Mo, Si, 3 H and Cl in all, on 1.12 nm², which makes 0.89 of the added species per nm².", "definition": "A binding energy is the energy that takes one electron out of that atom's core shell, with the other electrons relaxed and the nuclei held, as in the main line of an X-ray photoelectron spectrum (XPS). It counts from the Fermi level. For a shift from a gas, the clean face's work function is added. A shift is this line less the other, so that a positive one is a higher binding energy. Its initial-state part is the change in the depth of the shell's Kohn–Sham level without a hole, and its final-state part is the rest, which is negative where the hole is better screened. Satellites, multiplets and vibrations are left out.", "method": "Plane-wave PAW DFT in VASP 6.6.1, in r²SCAN, RPBE and PBEsol, all on that one structure, with a cutoff of 450 eV, real-space projectors, Gaussian smearing of 0.15 eV, a Γ-centred 3×3 mesh, and the Coulomb kernel cut off across the vacuum. The PAW files are Mo_sv, Si_GW, H and Cl_GW. Each energy is the difference of two self-consistent total energies, with and without the hole (ΔSCF). The hole is spherical and has no spin, and the rest of the core is frozen. The runs have no spin. The electron goes to the Fermi level. Our own classical correction, for a charge and its mirror image with the calculated dipole, takes out the repulsion of the hole's periodic images. Charges are Bader's, from critic2, and count the hole's own. They're only a rough guide to a shift, since a hole makes its atom's basin swell, and the border between two atoms of one element moves easily. So a species' gain of Bader electrons overstates what the hole draws from the slab, most of all where its atom is bonded to the surface. A bond here is a distance within about 0.4 Å of the sum of two covalent radii. For H that is 0.3 Å, so a line's fragment may be named without an H that bridges to the surface.", "scale": "The calculation gives only differences, so each functional is made to match one measured line of each element, which no shift depends on: Si 2p3/2 at 107.1 eV in SiH4 gas (our estimate from the 107.3 eV that Ozaki et al., 2016 give for Si 2p, which we take for the doublet's centre); Cl 2p3/2 at 207.39 eV in HCl gas (as given by Beach, 1985); Mo 3d5/2 at 227.9 eV from the Fermi level in molybdenum (as given by the X-Ray Data Booklet).", "known_errors": "Our lab check was on faces of metals, clean and with atoms or small molecules. r²SCAN missed 19 measured shifts of the substrate's own top atoms by 0.07 eV on average, or 20% of their mean size (RPBE by 0.06 eV and PBEsol by 0.06 eV), and by 0.1 at most, and had the right sign in 15 of the 15 of 0.2 eV or more. It missed 34 binding energies by 0.20 eV on average, or 0.05% (RPBE by 0.26 eV and PBEsol by 0.27 eV), and by 0.7 at most. In a change of those from one species or surface to another it missed by 0.29 eV, or 23% of the changes' mean size. That met our own marks. It had no case like this one, with such a species on this sort of substrate, so these values' errors may be larger. On the molecules by which we chose the PAW files, r²SCAN's shifts differed on average from those of all-electron PySCF, whose whole core relaxes, by 0.18 eV for Si (7%; 6 molecules; 0.11 eV in the final-state part alone), 0.09 eV for Cl (3%; 7 molecules; 0.03 eV in the final-state part alone) and 0.17 eV for Mo (3%; 4 molecules; 0.04 eV in the final-state part alone). In tests on Al, Cu or Ru, a line moved by 0.02 eV on average and 0.07 at most with the holes twice as far apart, at the same coverage (6 holes, in PBEsol); by 0.01 eV on average and 0.02 at most with a finer k-mesh (6 holes, in PBEsol); by 0.04 eV on average and 0.14 at most with a cutoff of 600 eV and exact projectors (6 holes, in r²SCAN). At the top of a tall species the holes' distance moved one by 0.11 eV. No thicker slab of a metal was tested. No shift of a surface species from a free molecule was checked against measurements, and such a one also has the error of the face's vacuum level. The lines are for this coverage, and include the field of the species in the other cells. In three PBEsol tests outside metals, a quarter of the coverage moved a line by 0.14 to 0.37 eV, or 14 to 27% of the species' change to the vacuum level. A line also depends on its structure: bonds 0.02 Å shorter moved one molecule's Hf 4f by 0.22 eV.", "substrate": {"about": "Its own lines are of a hole in a supercell of 64 atoms of the bulk crystal, at the slab's calculated lattice. The scales' crystals have lattices of their own, so even a pure metal's line can differ a little from the one that sets its scale.", "binding_energy_eV": {"Mo 3d5/2": {"r²SCAN": 227.9, "RPBE": 227.9, "PBEsol": 227.9}}, "clean_face's_work_function_eV": {"r²SCAN": 4.63, "RPBE": 4.45, "PBEsol": 4.74}, "work_function_with_the_species_in_r²SCAN_eV": 4.56}, "lines": [{"line": "Si 2p3/2", "atom": "Si1", "which_is": "Si in SiH2, bonded to 2 H, and to 4 Mo of the surface", "atoms_like_it_with_itself": 1, "bond_lengths_ang": {"H": [1.49, 1.7], "surface Mo": [2.46, 2.47, 2.86, 2.86]}, "height_over_the_clean_face's_outermost_heavy_atom_ang": 1.9, "binding_energy_eV": {"r²SCAN": 99.1, "RPBE": 99.2, "PBEsol": 99.29}, "shifts": [{"from": "free SiH3Cl's Si bonded to 3 H and Cl", "eV": {"r²SCAN": -4.31, "RPBE": -4.32, "PBEsol": -3.97}, "initial-state_part_in_r²SCAN_eV": -0.5, "final-state_part_in_r²SCAN_eV": -3.81}], "in_r²SCAN": {"bader_charge_without_and_with_the_hole_e": [0.68, -0.12], "species'_gain_of_bader_electrons_with_the_hole": 1.19, "correction_for_the_hole's_images_already_included_eV": 0.0}}, {"line": "Cl 2p3/2", "atom": "Cl2", "which_is": "Cl, bonded to 3 Mo of the surface", "atoms_like_it_with_itself": 1, "bond_lengths_ang": {"surface Mo": [2.5, 2.56, 2.58]}, "height_over_the_clean_face's_outermost_heavy_atom_ang": 1.9, "binding_energy_eV": {"r²SCAN": 199.36, "RPBE": 199.4, "PBEsol": 199.43}, "shifts": [{"from": "free SiH3Cl's Cl bonded to Si", "eV": {"r²SCAN": -2.26, "RPBE": -2.37, "PBEsol": -2.11}, "initial-state_part_in_r²SCAN_eV": 1.25, "final-state_part_in_r²SCAN_eV": -3.51}], "in_r²SCAN": {"bader_charge_without_and_with_the_hole_e": [-0.65, -0.12], "species'_gain_of_bader_electrons_with_the_hole": 0.5, "correction_for_the_hole's_images_already_included_eV": 0.0}}, {"line": "Mo 3d5/2", "atom": "Mo3", "which_is": "surface Mo bonded to H and 10 Mo, and to Si of the species", "atoms_like_it_with_itself": 2, "bond_lengths_ang": {"H": [1.83], "Mo": "2.64 to 3.21", "species Si": [2.47]}, "height_over_the_clean_face's_outermost_heavy_atom_ang": 0.0, "binding_energy_eV": {"r²SCAN": 227.62, "RPBE": 227.62, "PBEsol": 227.61}, "shifts": [{"from": "the substrate's own line", "eV": {"r²SCAN": -0.28, "RPBE": -0.28, "PBEsol": -0.29}, "initial-state_part_in_r²SCAN_eV": -0.25, "final-state_part_in_r²SCAN_eV": -0.03}], "in_r²SCAN": {"bader_charge_without_and_with_the_hole_e": [0.14, -0.35], "range_of_the_like_atoms'_initial-state_shifts_from_this_one_eV": [0.0, 0.31], "correction_for_the_hole's_images_already_included_eV": 0.0}}, {"line": "Mo 3d5/2", "atom": "Mo4", "which_is": "surface Mo bonded to H and 10 Mo", "atoms_like_it_with_itself": 2, "bond_lengths_ang": {"H": [1.91], "Mo": "2.65 to 3.15"}, "height_over_the_clean_face's_outermost_heavy_atom_ang": 0.0, "binding_energy_eV": {"r²SCAN": 227.75, "RPBE": 227.73, "PBEsol": 227.73}, "shifts": [{"from": "the substrate's own line", "eV": {"r²SCAN": -0.15, "RPBE": -0.16, "PBEsol": -0.17}, "initial-state_part_in_r²SCAN_eV": -0.06, "final-state_part_in_r²SCAN_eV": -0.09}], "in_r²SCAN": {"bader_charge_without_and_with_the_hole_e": [0.13, -0.32], "range_of_the_like_atoms'_initial-state_shifts_from_this_one_eV": [0.0, 0.06], "correction_for_the_hole's_images_already_included_eV": 0.0}}, {"line": "Mo 3d5/2", "atom": "Mo5", "which_is": "surface Mo bonded to 10 Mo, and to Cl of the species", "atoms_like_it_with_itself": 3, "bond_lengths_ang": {"Mo": "2.67 to 3.15", "species Cl": [2.58]}, "height_over_the_clean_face's_outermost_heavy_atom_ang": 0.0, "binding_energy_eV": {"r²SCAN": 227.73, "RPBE": 227.71, "PBEsol": 227.72}, "shifts": [{"from": "the substrate's own line", "eV": {"r²SCAN": -0.17, "RPBE": -0.18, "PBEsol": -0.18}, "initial-state_part_in_r²SCAN_eV": 0.0, "final-state_part_in_r²SCAN_eV": -0.17}], "in_r²SCAN": {"bader_charge_without_and_with_the_hole_e": [0.1, -0.32], "correction_for_the_hole's_images_already_included_eV": 0.0}}, {"line": "Mo 3d5/2", "atom": "Mo6", "which_is": "surface Mo bonded to 10 Mo, and to Si of the species", "atoms_like_it_with_itself": 2, "bond_lengths_ang": {"Mo": "2.64 to 3.21", "species Si": [2.46]}, "height_over_the_clean_face's_outermost_heavy_atom_ang": 0.0, "binding_energy_eV": {"r²SCAN": 227.64, "RPBE": 227.64, "PBEsol": 227.63}, "shifts": [{"from": "the substrate's own line", "eV": {"r²SCAN": -0.25, "RPBE": -0.26, "PBEsol": -0.27}, "initial-state_part_in_r²SCAN_eV": -0.21, "final-state_part_in_r²SCAN_eV": -0.04}], "in_r²SCAN": {"bader_charge_without_and_with_the_hole_e": [0.01, -0.47], "range_of_the_like_atoms'_initial-state_shifts_from_this_one_eV": [0.0, 0.21], "correction_for_the_hole's_images_already_included_eV": 0.0}}], "agreement_of_the_functionals": {"shifts_whose_sign_they_agree_on": 6, "shifts_whose_sign_they_disagree_on": 0, "their_mean_span": "0.12 eV, or 9% of the shifts' mean size"}, "clean_face's_top_atoms'_binding_energies_in_r²SCAN_eV": ["Mo bonded to 10 Mo, 0.0 Å deep: 227.71", "Mo bonded to 14 Mo, 2.1 Å deep: 228.03"], "structure": {"about": "In Å, with z along the outward normal. The atoms with lines are numbered, and the rest of the species and the slab's nearest atoms follow.", "cell_ang": [[10.891, 0.0, 0.0], [-3.63, 10.268, 0.0], [0.0, 0.0, 20.0]], "atoms": ["Si1 0.00 0.00 0.00", "Cl2 1.28 -4.74 0.05", "Mo3 0.92 1.34 -1.86", "Mo4 -6.33 -1.29 -1.87", "Mo5 0.97 -6.46 -1.84", "Mo6 -0.90 -1.30 -1.88", "H 1.01 1.37 -0.04", "H 0.01 -0.04 1.49", "H -7.59 -0.40 -0.75", "Mo -0.05 -3.81 -1.85", "Mo 2.77 -3.87 -1.84", "Mo 0.06 3.84 -1.89", "Mo -7.24 -2.56 -4.03", "Mo -5.43 0.00 -4.02", "Mo -1.81 1.28 -1.81", "Mo 1.83 -5.13 -4.01", "Mo 0.03 -7.72 -4.03", "Mo -1.81 -2.59 -4.06", "Mo 0.01 -0.01 -4.06", "Mo 1.85 2.59 -4.04", "Mo -5.45 -3.84 -1.88", "Mo 1.81 -1.27 -1.81", "Mo -7.23 1.28 -1.87", "Mo -3.62 -1.28 -1.88", "Mo -1.81 -6.43 -1.90", "Mo 2.74 -7.70 -4.01", "Mo 0.93 -2.58 -4.00", "Mo -2.71 0.00 -4.01", "Mo -8.16 0.01 -4.01", "Mo -4.52 -2.57 -4.02", "Mo 2.75 3.86 -1.90", "Mo -2.69 -3.85 -1.90"]}, "run_times": ["the ground state of a slab in VASP, in PBEsol and then RPBE and then r²SCAN (69 atoms): 2,505 s on 16 vCPUs (AMD EPYC).", "a core hole of a slab in VASP, in PBEsol and then RPBE and then r²SCAN, 6 runs (69 atoms): 1,999 to 3,946 s each on 16 vCPUs (AMD EPYC, Intel Xeon)."]}